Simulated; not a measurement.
{"formula": "MgHgF6", "space_group": "R-3", "property": "magnetic ground state among collinear orders", "method": {"name": "r²SCAN", "program": "dft", "known_error": "On insulators without a U in our tests, it told rightly whether a magnet has a net moment or is an antiferromagnet in 124 of 135, missed measured ordered moments by 0.4 μB on average, and gave an order to 9 of 22 that really have none. Its competing phases and elements may have used any of our builds. Put on one zero, their energies agreed within 0.13 meV per atom in nine of ten, but about one magnetic run in fifty ended in another state."}, "notes": ["The moments are spins alone, and a site's is that within a sphere whose radius is about 0.4 of its atom's shortest bond.", "The values with spin–orbit coupling rest on a further run, with no atom moved and the spins started along c. All the others leave it out.", "The gap of a halide in r²SCAN is typically 25 to 35% too narrow, by our tests."], "caution": "Some of these results are doubtful; see the notes after them.", "structure": {"cell": {"a": 5.056, "c": 14.135}, "sites": [["Mg", "3a", 0, 0, 0], ["Hg", "3b", 0, 0, 0.5], ["F", "18f", 0.0078, 0.3496, 0.7474]], "relaxed_in": "r²SCAN", "starting_structure": "a calculated one from the Alexandria database"}, "values": {"magnetic_order": "ferromagnetic", "kind_of_order_is_decided_in_this_method": true, "net_moment_μB_per_formula_unit": 2.0, "magnetisation_T": 0.22, "site_moments_μB": {"Hg": 0.6, "F": 0.23}, "with_spin_orbit": {"sizes_of_spin_moments_μB": {"Hg": 0.6, "F": 0.22}, "net_spin_moment_μB_per_formula_unit": 1.96}, "without_it_on_the_same_k_points": {"sizes_of_spin_moments_μB": {"Hg": 0.6, "F": 0.23}, "net_spin_moment_μB_per_formula_unit": 2.0}, "list_of_orders": [{"order": "parallel spins", "energy_meV_per_magnetic_atom": 0}, {"order": "spins opposed in 1/3 of the Hg–Hg pairs at 5.06 Å and 1/6 at 5.54 Å", "energy_meV_per_magnetic_atom": 3.3}, {"order": "spins opposed in 2/3 of the Hg–Hg pairs at 5.06 Å and 1/3 at 5.54 Å", "energy_meV_per_magnetic_atom": 6.6}, {"order": "spins opposed in none of the Hg–Hg pairs at 5.06 Å and all at 5.54 Å", "energy_meV_per_magnetic_atom": 7.4}]}, "ground_state": {"method": "r²SCAN", "program": "dft", "energy_above_hull_meV_per_atom": 103}, "notes_on_the_results": {"notes": ["By their coarse meshes of k-points, the list's energies can be several meV off.", "This is the lowest state found from six collinear starts. The list's distances and energies, per Hg, are from rougher runs with fewer k-points, on the structure relaxed from parallel spins. With the full k-points, and relaxed only where that promised a gain, the best other state of short period (spins opposed in 2/3 of the pairs at 5.06 Å and 1/3 at 5.54 Å) lies 6.6 meV per Hg higher. An order that turns over less often, as with two layers up and two down, or unevenly, as with one spin in four, lies closer to parallel spins, at +3.2 meV per Hg with the full k-points, but isn't counted as the best other state. The list leaves out further states, from +8.7 up."]}}